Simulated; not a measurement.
{"formula": "Ta2Mn3Si", "space_group": "P6_3/mmc", "property": "altermagnetism and spin splitting", "method": {"name": "r²SCAN", "program": "dft", "known_error": "Its classing of a given order agreed with a second analysis for all 137 antiferromagnets in our tests, so it is as sure as the calculated order and structure."}, "notes": ["The values leave out spin–orbit coupling.", "The remaining notes are on the crystal's structure and ground state.", "r²SCAN can give a metal moments that are too large, or that the real one lacks, and can choose the wrong order."], "structure": {"cell": {"a": 4.895, "c": 7.795}, "sites": [["Ta", "4f", "1/3", "2/3", 0.0641], ["Mn", "6h", 0.8296, 0.6592, 0.25], ["Si", "2a", 0, 0, 0]], "relaxed_in": "r²SCAN", "starting_structure": "a calculated one, made by putting other elements into a structure from the Materials Project or the Crystallography Open Database and relaxing it with the learned potential PET-OMat"}, "values": {"is_altermagnet": false, "largest_spin_moment_within_a_sphere_μB": 2.0, "best_other_order_less_best_altermagnet_meV_per_magnetic_atom": -39}, "ground_state": {"method": "r²SCAN", "program": "dft", "energy_above_hull_meV_per_atom": 0, "magnetic_order": "antiferromagnetic"}, "notes_on_the_results": {"notes": ["In the calculated order, spins are parallel out to 2.50 Å, and opposed in all of the Mn–Mn pairs at 4.16 Å and in none at 4.24 Å. The real crystal's pattern can be another.", "It isn't an altermagnet, since an inversion takes one spin's atoms to the other's, which makes the two spins' bands the same at every k-point. Of the orders that were searched, the best altermagnet lies 39 meV per Mn higher. That compares the best order of each sort on the structure and k-points of the search's rougher runs, and so leaves out what each gains by relaxing."]}}